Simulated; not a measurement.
{"formula": "Ce3IBr7", "space_group": "P3m1", "property": "band gap", "method": {"name": "HSE06, without phonons or spin–orbit coupling", "program": "dft", "known_error": "In our tests HSE06 and r²SCAN disagreed on which magnets are half-metals, as on Co₂MnSi and Co₂FeSi, and we have no test of one spin's gap against measurement."}, "notes": ["HSE06 exaggerates a metal's splitting of the spins, and can make a half-metal of one that really has no such gap, or no moments.", "The calculation keeps the crystal's symmetry, so it could miss a gap that needs orbitals or charges to order, or atoms to pair.", "The remaining notes are on the crystal's structure and ground state.", "r²SCAN leaves the 4f electron of trivalent Ce at the Fermi level, which can make an insulator a metal. A partly filled 4f shell has several states in r²SCAN, and a calculation can end in one that is up to 0.1 eV per atom above the lowest.", "Without a U, r²SCAN+rVV10 can turn an insulating oxide or halide with moments into a metal.", "r²SCAN+rVV10 can give a metal moments that are too large, or that the real one lacks, and can choose the wrong order."], "caution": "Some of these results are doubtful; see the notes after them.", "structure": {"cell": {"a": 8.851, "c": 6.467}, "sites": [["Ce", "3d", 0.1683, 0.8317, 0], ["I", "1a", 0, 0, 0.3013], ["Br", "1b", "1/3", "2/3", 0.739], ["Br", "3d", 0.4898, 0.5102, 0.2495], ["Br", "3d", 0.8375, 0.1625, 0.7676]], "relaxed_in": "r²SCAN+rVV10", "starting_structure": "a calculated one from the Alexandria database"}, "values": {"band_gap_eV": 0.0, "gap_of_one_spin_eV": 4.82}, "ground_state": {"method": "r²SCAN+rVV10", "program": "dft", "energy_above_hull_meV_per_atom": 104, "band_gap_eV": 0.0, "band_gap_with_spin_orbit_eV": 0.0, "magnetic_order": "ferromagnetic", "kind_of_order_is_decided_in_this_method": false}, "notes_on_the_results": {"notes": ["It is a half-metal in HSE06: the minority spin has a gap of 4.82 eV, with the Fermi level about 4.4 eV above the gap's lower edge.", "HSE06's state is the lower of two that were found with the d or f orbitals filled differently, by 10 meV per atom.", "In r²SCAN+rVV10 it is a half-metal too.", "The remaining notes are on the crystal's structure and ground state.", "The magnetic order is undecided, since the runs disagree on how the lowest states rank.", "The magnetic order is in doubt, since the runs that ranked the orders may have filled the orbitals differently.", "The ground state's Fermi level lies less than 0.1 eV above a gap of about 0.4 eV, with 1 electron between them for every 11 atoms.", "Spin–orbit coupling takes the ground state's density of states at the Fermi level from 1.02 to 0.73 per eV per atom. So large a change may come from a sharp peak, and is then unreliable."]}, "run_times": {"this_property": ["HSE06 single point with band energies (11 atoms, 36 k-points, bands at 4 k-points, spin-polarised): 16 min on 16 vCPUs (AMD EPYC).", "HSE06 single point with band energies (11 atoms, 36 k-points, bands at 4 k-points, spin-polarised): 7.2 min on 32 vCPUs (AMD EPYC).", "PBEsol+U single point, 2 runs (11 atoms, 9 k-points, spin-polarised): 10 to 29 s each on 4 vCPUs (AMD EPYC).", "PBEsol+U search for the lowest filling of the orbitals (11 atoms, 9 k-points, spin-polarised, light settings): 15 s on 4 vCPUs (AMD EPYC).", "Together these used 8.2 vCPU-hours."]}}